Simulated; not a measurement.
{"material": "amorphous B₀.₆Dy₀.₄O₀.₉₁N₀.₃₉ on 4H-SiC", "family": "amorphous insulators on GaN and silicon carbide", "design": {"channel": "4H-SiC", "host": "B", "guest": "Dy", "share": 0.4, "nitrogen": 0.3}, "what": "one periodic stack of amorphous B₀.₆Dy₀.₄O₀.₉₁N₀.₃₉ and 4H-SiC(0001), with two interfaces", "formula": "Dy20B30C120H24N22O54Si120", "method": "Quenched from the melt with the learned potential PET-MAD, and partly relaxed in r²SCAN (our DFT code) with the channel's inner planes held. The barriers use this stack's line-up, HSE06 edges for the channel, and dielectric-dependent PBE0 edges for the vibrating glass. The channel is two mirrored halves, whose backs are capped with hydrogen and face each other across a gap.", "check_against_measurements": {"summary": "Barriers for holes were compared with 18 photoemission values from three groups, mostly of simple oxides on GaN. A change of insulator within one group's values was 0.63 eV off, against 1.03 eV for predicting no change, but among the metal oxides alone it was hardly better than predicting no change. Barriers for electrons failed the same check (1.6 eV off, no better than no change), and oxynitrides, the interface's own dipole and the other properties are unchecked.", "properties": {"barrier for holes": {"bar": "missed, with an error in a change of 0.63 eV, where 0.5 was allowed and predicting no change gives 1.03", "least_change_taken_as_resolved": "0.65 eV"}}, "failed": {"barrier for electrons": "an error in a change of 1.63 eV, against a bar of 0.50 and 1.60 for predicting no change"}}, "known_limit": "Against 12 measured cases on GaN and SiC, ten of this method's conduction edges were within about 0.8 eV, as often high as low. MgO's was about 3 eV too low, and that of an oxide of Al and Ti 1.5 eV too high. So a change in the barrier for electrons between insulators was no better than predicting none. Where our DFT code holds a lanthanide's 4f shell in the core, it uses pslibrary's PAW files with an added f projector. That projector was set by agreement with VASP, so a repeat in VASP isn't wholly independent.", "caveats": ["The learned potential treated Dy as Y. DFT has Dy with its 4f shell in the core, so the edges leave out any 4f levels.", "By our own rule, a cell is partly crystallised if its cations' strongest Bragg peak is over half a perfect crystal's. Glassy ones have 0.15 to 0.4 of it, and some lie between.", "The hybrid's gaps of these glasses can miss those of real films by about 2 eV either way. Silica's is 9.9 eV against a measured 8.9 (Afanas'ev and Stesmans, 2000), and MgO's barriers on GaN are 2.3 eV for holes and 0.1 for electrons, against a measured 1.2 and 2.8 (Supardan and colleagues, 2019)."], "quench_ps": 13.8, "partly_crystallised": false, "strongest_bragg_peak_of_the_cations": 0.171, "barriers_ev": {"electrons": 0.746, "holes": 2.016}, "r2scan_gap_at_one_k_point_ev": 2.559, "largest_force_left_ev_angstrom": 0.171, "structure_from_learned_potential": {"lattice_angstrom": [[9.228, 5.328, 0.0], [-9.228, 5.328, 0.0], [0.0, 0.0, 45.977]], "sites_fractional": [["Si", 0.0032, 0.4956, 0.5952], ["Si", 0.173, 0.8352, 0.5948], ["Si", 0.0026, 0.0064, 0.5936], ["Si", 0.1679, 0.3381, 0.5942], ["Si", 0.3328, 0.671, 0.5985], ["Si", 0.3294, 0.1745, 0.5945], ["Si", 0.5012, 0.5037, 0.5963], ["Si", 0.672, 0.8386, 0.5956], ["Si", 0.5078, 0.0133, 0.5991], ["Si", 0.6692, 0.3376, 0.5961], ["Si", 0.8372, 0.6721, 0.5953], ["Si", 0.8424, 0.1759, 0.5958], ["C", 0.1677, 0.6679, 0.5821], ["C", 0.3379, 0.0072, 0.5837], ["C", 0.1662, 0.1709, 0.58], ["C", 0.3361, 0.5071, 0.5829], ["C", 0.5023, 0.8403, 0.5851], ["C", 0.5003, 0.3366, 0.582], ["C", 0.6699, 0.6707, 0.5824], ["C", 0.8356, 0.0048, 0.5819], ["C", 0.6717, 0.1711, 0.5829], ["C", 0.8372, 0.5045, 0.5831], ["C", 0.0051, 0.8382, 0.5828], ["C", 0.0032, 0.3353, 0.5797], ["Si", 0.1669, 0.6663, 0.5413], ["Si", 0.3349, 0.0015, 0.5417], ["Si", 0.1665, 0.1676, 0.5401], ["Si", 0.3337, 0.5017, 0.5417], ["Si", 0.5001, 0.8349, 0.5424], ["Si", 0.4997, 0.3337, 0.5413], ["Si", 0.6668, 0.667, 0.5413], ["Si", 0.8336, 0.0013, 0.5409], ["Si", 0.6672, 0.1668, 0.5417], ["Si", 0.8338, 0.5005, 0.5416], ["Si", 0.0009, 0.8339, 0.5411], ["Si", 0.0003, 0.3335, 0.5401], ["C", 0.1667, 0.5, 0.5277], ["C", 0.3333, 0.8333, 0.5277], ["C", 0.1667, 1.0, 0.5277], ["C", 0.3333, 0.3333, 0.5277], ["C", 0.5, 0.6667, 0.5277], ["C", 0.5, 0.1667, 0.5277], ["C", 0.6667, 0.5, 0.5277], ["C", 0.8333, 0.8333, 0.5277], ["C", 0.6667, 1.0, 0.5277], ["C", 0.8333, 0.3333, 0.5277], ["C", 0.0, 0.6667, 0.5277], ["C", 0.0, 0.1667, 0.5277], ["Si", 0.1667, 0.5, 0.4865], ["Si", 0.3333, 0.8333, 0.4865], ["Si", 0.1667, 1.0, 0.4865], ["Si", 0.3333, 0.3333, 0.4865], ["Si", 0.5, 0.6667, 0.4865], ["Si", 0.5, 0.1667, 0.4865], ["Si", 0.6667, 0.5, 0.4865], ["Si", 0.8333, 0.8333, 0.4865], ["Si", 0.6667, 1.0, 0.4865], ["Si", 0.8333, 0.3333, 0.4865], ["Si", 0.0, 0.6667, 0.4865], ["Si", 0.0, 0.1667, 0.4865], ["C", 0.1667, 0.6667, 0.4728], ["C", 0.3333, 0.0, 0.4728], ["C", 0.1667, 0.1667, 0.4728], ["C", 0.3333, 0.5, 0.4728], ["C", 0.5, 0.8333, 0.4728], ["C", 0.5, 0.3333, 0.4728], ["C", 0.6667, 0.6667, 0.4728], ["C", 0.8333, 0.0, 0.4728], ["C", 0.6667, 0.1667, 0.4728], ["C", 0.8333, 0.5, 0.4728], ["C", 0.0, 0.8333, 0.4728], ["C", 0.0, 0.3333, 0.4728], ["Si", 0.1667, 0.6667, 0.4317], ["Si", 0.3333, 0.0, 0.4317], ["Si", 0.1667, 0.1667, 0.4317], ["Si", 0.3333, 0.5, 0.4317], ["Si", 0.5, 0.8333, 0.4317], ["Si", 0.5, 0.3333, 0.4317], ["Si", 0.6667, 0.6667, 0.4317], ["Si", 0.8333, 0.0, 0.4317], ["Si", 0.6667, 0.1667, 0.4317], ["Si", 0.8333, 0.5, 0.4317], ["Si", 0.0, 0.8333, 0.4317], ["Si", 0.0, 0.3333, 0.4317], ["C", 1.0, 0.5, 0.4182], ["C", 0.1667, 0.8333, 0.4182], ["C", 0.0, 0.0, 0.4182], ["C", 0.1667, 0.3333, 0.4182], ["C", 0.3333, 0.6667, 0.4182], ["C", 0.3333, 0.1667, 0.4182], ["C", 0.5, 0.5, 0.4182], ["C", 0.6667, 0.8333, 0.4182], ["C", 0.5, 1.0, 0.4182], ["C", 0.6667, 0.3333, 0.4182], ["C", 0.8333, 0.6667, 0.4182], ["C", 0.8333, 0.1667, 0.4182], ["Si", 1.0, 0.5, 0.377], ["Si", 0.1667, 0.8333, 0.377], ["Si", 0.0, 0.0, 0.377], ["Si", 0.1667, 0.3333, 0.377], ["Si", 0.3333, 0.6667, 0.377], ["Si", 0.3333, 0.1667, 0.377], ["Si", 0.5, 0.5, 0.377], ["Si", 0.6667, 0.8333, 0.377], ["Si", 0.5, 1.0, 0.377], ["Si", 0.6667, 0.3333, 0.377], ["Si", 0.8333, 0.6667, 0.377], ["Si", 0.8333, 0.1667, 0.377], ["C", 0.1667, 0.6667, 0.3633], ["C", 0.3333, 0.0, 0.3633], ["C", 0.1667, 0.1667, 0.3633], ["C", 0.3333, 0.5, 0.3633], ["C", 0.5, 0.8333, 0.3633], ["C", 0.5, 0.3333, 0.3633], ["C", 0.6667, 0.6667, 0.3633], ["C", 0.8333, 0.0, 0.3633], ["C", 0.6667, 0.1667, 0.3633], ["C", 0.8333, 0.5, 0.3633], ["C", 0.0, 0.8333, 0.3633], ["C", 0.0, 0.3333, 0.3633], ["H", 0.1667, 0.6667, 0.34], ["H", 0.3333, 0.0, 0.34], ["H", 0.1667, 0.1667, 0.34], ["H", 0.3333, 0.5, 0.34], ["H", 0.5, 0.8333, 0.34], ["H", 0.5, 0.3333, 0.34], ["H", 0.6667, 0.6667, 0.34], ["H", 0.8333, 0.0, 0.34], ["H", 0.6667, 0.1667, 0.34], ["H", 0.8333, 0.5, 0.34], ["H", 0.0, 0.8333, 0.34], ["H", 0.0, 0.3333, 0.34], ["Si", 0.0036, 0.5083, 0.9993], ["Si", 0.1687, 0.8372, 1.0], ["Si", 0.9985, 0.9993, 0.9986], ["Si", 0.1686, 0.3351, 0.0004], ["Si", 0.3307, 0.6627, 0.0011], ["Si", 0.3377, 0.1659, 0.9985], ["Si", 0.4967, 0.501, 1.0], ["Si", 0.6614, 0.8349, 0.0025], ["Si", 0.4999, 0.9956, 0.9997], ["Si", 0.6674, 0.3304, 0.9982], ["Si", 0.8324, 0.6697, 0.9977], ["Si", 0.8353, 0.1656, 0.0006], ["C", 0.1681, 0.67, 0.0137], ["C", 0.3363, 0.0016, 0.0135], ["C", 0.1678, 0.1662, 0.012], ["C", 0.3318, 0.4984, 0.0155], ["C", 0.495, 0.83, 0.015], ["C", 0.5024, 0.3343, 0.0123], ["C", 0.6662, 0.6677, 0.0129], ["C", 0.8336, 0.999, 0.0142], ["C", 0.6672, 0.1659, 0.0133], ["C", 0.8321, 0.5014, 0.012], ["C", 0.9987, 0.8336, 0.0129], ["C", 0.0018, 0.3372, 0.0129], ["Si", 0.1668, 0.6672, 0.0547], ["Si", 0.3341, 0.0005, 0.0545], ["Si", 0.167, 0.1665, 0.0541], ["Si", 0.333, 0.4995, 0.0555], ["Si", 0.4986, 0.8326, 0.0554], ["Si", 0.5005, 0.3333, 0.0541], ["Si", 0.6669, 0.6666, 0.0545], ["Si", 0.8338, 0.9999, 0.055], ["Si", 0.6666, 0.1669, 0.0544], ["Si", 0.8329, 0.5003, 0.0539], ["Si", 0.9993, 0.8332, 0.0542], ["Si", 0.0006, 0.3346, 0.0545], ["C", 0.1667, 0.5, 0.0683], ["C", 0.3333, 0.8333, 0.0683], ["C", 0.1667, 1.0, 0.0683], ["C", 0.3333, 0.3333, 0.0683], ["C", 0.5, 0.6667, 0.0683], ["C", 0.5, 0.1667, 0.0683], ["C", 0.6667, 0.5, 0.0683], ["C", 0.8333, 0.8333, 0.0683], ["C", 0.6667, 1.0, 0.0683], ["C", 0.8333, 0.3333, 0.0683], ["C", 0.0, 0.6667, 0.0683], ["C", 0.0, 0.1667, 0.0683], ["Si", 0.1667, 0.5, 0.1095], ["Si", 0.3333, 0.8333, 0.1095], ["Si", 0.1667, 1.0, 0.1095], ["Si", 0.3333, 0.3333, 0.1095], ["Si", 0.5, 0.6667, 0.1095], ["Si", 0.5, 0.1667, 0.1095], ["Si", 0.6667, 0.5, 0.1095], ["Si", 0.8333, 0.8333, 0.1095], ["Si", 0.6667, 1.0, 0.1095], ["Si", 0.8333, 0.3333, 0.1095], ["Si", 0.0, 0.6667, 0.1095], ["Si", 0.0, 0.1667, 0.1095], ["C", 0.1667, 0.6667, 0.1232], ["C", 0.3333, 0.0, 0.1232], ["C", 0.1667, 0.1667, 0.1232], ["C", 0.3333, 0.5, 0.1232], ["C", 0.5, 0.8333, 0.1232], ["C", 0.5, 0.3333, 0.1232], ["C", 0.6667, 0.6667, 0.1232], ["C", 0.8333, 0.0, 0.1232], ["C", 0.6667, 0.1667, 0.1232], ["C", 0.8333, 0.5, 0.1232], ["C", 0.0, 0.8333, 0.1232], ["C", 0.0, 0.3333, 0.1232], ["Si", 0.1667, 0.6667, 0.1643], ["Si", 0.3333, 0.0, 0.1643], ["Si", 0.1667, 0.1667, 0.1643], ["Si", 0.3333, 0.5, 0.1643], ["Si", 0.5, 0.8333, 0.1643], ["Si", 0.5, 0.3333, 0.1643], ["Si", 0.6667, 0.6667, 0.1643], ["Si", 0.8333, 0.0, 0.1643], ["Si", 0.6667, 0.1667, 0.1643], ["Si", 0.8333, 0.5, 0.1643], ["Si", 0.0, 0.8333, 0.1643], ["Si", 0.0, 0.3333, 0.1643], ["C", 1.0, 0.5, 0.1779], ["C", 0.1667, 0.8333, 0.1779], ["C", 0.0, 0.0, 0.1779], ["C", 0.1667, 0.3333, 0.1779], ["C", 0.3333, 0.6667, 0.1779], ["C", 0.3333, 0.1667, 0.1779], ["C", 0.5, 0.5, 0.1779], ["C", 0.6667, 0.8333, 0.1779], ["C", 0.5, 1.0, 0.1779], ["C", 0.6667, 0.3333, 0.1779], ["C", 0.8333, 0.6667, 0.1779], ["C", 0.8333, 0.1667, 0.1779], ["Si", 1.0, 0.5, 0.2191], ["Si", 0.1667, 0.8333, 0.2191], ["Si", 0.0, 0.0, 0.2191], ["Si", 0.1667, 0.3333, 0.2191], ["Si", 0.3333, 0.6667, 0.2191], ["Si", 0.3333, 0.1667, 0.2191], ["Si", 0.5, 0.5, 0.2191], ["Si", 0.6667, 0.8333, 0.2191], ["Si", 0.5, 1.0, 0.2191], ["Si", 0.6667, 0.3333, 0.2191], ["Si", 0.8333, 0.6667, 0.2191], ["Si", 0.8333, 0.1667, 0.2191], ["C", 0.1667, 0.6667, 0.2328], ["C", 0.3333, 0.0, 0.2328], ["C", 0.1667, 0.1667, 0.2328], ["C", 0.3333, 0.5, 0.2328], ["C", 0.5, 0.8333, 0.2328], ["C", 0.5, 0.3333, 0.2328], ["C", 0.6667, 0.6667, 0.2328], ["C", 0.8333, 0.0, 0.2328], ["C", 0.6667, 0.1667, 0.2328], ["C", 0.8333, 0.5, 0.2328], ["C", 0.0, 0.8333, 0.2328], ["C", 0.0, 0.3333, 0.2328], ["H", 0.1667, 0.6667, 0.256], ["H", 0.3333, 0.0, 0.256], ["H", 0.1667, 0.1667, 0.256], ["H", 0.3333, 0.5, 0.256], ["H", 0.5, 0.8333, 0.256], ["H", 0.5, 0.3333, 0.256], ["H", 0.6667, 0.6667, 0.256], ["H", 0.8333, 0.0, 0.256], ["H", 0.6667, 0.1667, 0.256], ["H", 0.8333, 0.5, 0.256], ["H", 0.0, 0.8333, 0.256], ["H", 0.0, 0.3333, 0.256], ["B", 0.1614, 0.1893, 0.6405], ["N", 0.6196, 0.6491, 0.7344], ["O", 0.4613, 0.1495, 0.8437], ["O", 0.8462, 0.6193, 0.6796], ["Dy", 0.0334, 0.725, 0.7102], ["O", 0.2556, 0.9619, 0.9095], ["O", 0.8955, 0.5617, 0.8195], ["O", 0.8473, 0.1654, 0.9656], ["O", 0.6841, 0.0458, 0.8065], ["O", 0.7563, 0.0385, 0.8721], ["Dy", 0.1764, 0.1131, 0.931], ["B", 0.9003, 0.7205, 0.6585], ["N", 0.6236, 0.1204, 0.7423], ["N", 0.6639, 0.6445, 0.9014], ["B", 0.4958, 0.1831, 0.814], ["N", 0.8831, 0.4624, 0.8668], ["B", 0.528, 0.9765, 0.6641], ["N", 0.1467, 0.3144, 0.6316], ["B", 0.9518, 0.3626, 0.6956], ["O", 0.4317, 0.7058, 0.7209], ["O", 0.0102, 0.8605, 0.6675], ["O", 0.4102, 0.0632, 0.795], ["O", 0.0079, 0.5243, 0.9635], ["B", 0.3658, 0.9134, 0.7992], ["O", 0.1213, 0.6732, 0.8813], ["B", 0.3329, 0.5006, 0.962], ["N", 0.8078, 0.2787, 0.7015], ["O", 0.2374, 0.8318, 0.8136], ["O", 0.2669, 0.267, 0.8126], ["O", 0.3468, 0.1586, 0.9628], ["B", 0.5633, 0.2071, 0.6473], ["O", 0.9832, 0.4543, 0.7648], ["B", 0.096, 0.3269, 0.892], ["O", 0.1389, 0.899, 0.762], ["Dy", 0.6725, 0.5582, 0.813], ["B", 0.2317, 0.2791, 0.7437], ["O", 0.0293, 0.3547, 0.6723], ["O", 0.0533, 0.4847, 0.7131], ["N", 0.6635, 0.8119, 0.7948], ["B", 0.7395, 0.6418, 0.7398], ["N", 0.1273, 0.1284, 0.6721], ["N", 0.6565, 0.3335, 0.6323], ["N", 0.8563, 0.634, 0.7457], ["B", 0.8685, 0.5638, 0.848], ["O", 0.5003, 0.5874, 0.6861], ["O", 0.503, 0.5056, 0.6311], ["B", 0.7115, 0.1965, 0.7207], ["O", 0.4212, 0.2694, 0.9074], ["O", 0.2301, 0.9744, 0.716], ["N", 0.511, 0.0501, 0.6377], ["B", 0.9882, 0.9859, 0.6615], ["O", 0.1628, 0.0237, 0.8493], ["B", 0.3295, 0.3775, 0.7939], ["O", 0.3219, 0.6248, 0.9654], ["O", 0.9835, 0.9111, 0.9069], ["B", 0.6644, 0.5915, 0.8747], ["O", 0.8254, 0.6772, 0.9614], ["Dy", 0.7638, 0.2733, 0.7793], ["Dy", 0.7842, 0.832, 0.9328], ["B", 0.8377, 0.1069, 0.8148], ["O", 0.8053, 0.6458, 0.8564], ["O", 0.7005, 0.2849, 0.8996], ["Dy", 0.477, 0.0991, 0.9276], ["O", 0.0127, 0.4617, 0.6295], ["Dy", 0.5994, 0.4605, 0.9327], ["Dy", 0.9614, 0.0076, 0.8676], ["B", 0.6393, 0.9861, 0.8923], ["N", 0.4515, 0.8555, 0.7858], ["O", 0.2874, 0.1756, 0.6301], ["N", 0.6176, 0.3156, 0.8057], ["N", 0.0511, 0.4205, 0.8968], ["B", 0.0062, 0.3269, 0.6409], ["O", 0.4522, 0.5027, 0.8009], ["B", 0.8158, 0.8748, 0.8024], ["Dy", 0.8779, 0.3346, 0.9397], ["Dy", 0.2713, 0.5476, 0.6778], ["O", 0.6699, 0.3229, 0.9615], ["O", 0.0228, 0.0303, 0.6298], ["O", 0.1876, 0.8274, 0.6311], ["Dy", 0.6117, 0.4669, 0.6649], ["O", 0.7014, 0.8495, 0.6305], ["Dy", 0.027, 0.6876, 0.7835], ["B", 0.7322, 0.9225, 0.6561], ["O", 0.6313, 0.9426, 0.6696], ["B", 0.5976, 0.9304, 0.95], ["O", 0.5198, 0.9974, 0.8813], ["O", 0.1814, 0.7136, 0.6753], ["B", 0.2258, 0.7341, 0.6466], ["N", 0.1321, 0.2266, 0.8872], ["O", 0.6478, 0.8489, 0.9668], ["O", 0.8855, 0.2481, 0.8203], ["B", 0.0681, 0.5271, 0.7422], ["O", 0.1991, 0.3631, 0.9635], ["N", 0.1938, 0.139, 0.7529], ["Dy", 0.1306, 0.0358, 0.8007], ["O", 0.4365, 0.9531, 0.6867], ["O", 0.855, 0.9599, 0.6714], ["B", 0.8023, 0.4271, 0.8944], ["B", 0.0337, 0.527, 0.8807], ["O", 0.8449, 0.5218, 0.9162], ["O", 0.8735, 0.1985, 0.6309], ["B", 0.599, 0.9023, 0.7964], ["Dy", 0.6995, 0.2025, 0.8538], ["O", 0.8874, 0.7968, 0.7996], ["Dy", 0.4595, 0.655, 0.7686], ["N", 0.9056, 0.0218, 0.8142], ["N", 0.4685, 0.5042, 0.963], ["N", 0.6525, 0.9503, 0.9208], ["Dy", 0.2874, 0.0198, 0.6674], ["O", 0.9957, 0.9998, 0.9628], ["O", 0.1689, 0.8424, 0.965], ["N", 0.2218, 0.3245, 0.7141], ["O", 0.1668, 0.6747, 0.7451], ["N", 0.3125, 0.6792, 0.6355], ["B", 0.1648, 0.2216, 0.6946], ["B", 0.1883, 0.0132, 0.7425], ["Dy", 0.3514, 0.2733, 0.8633], ["Dy", 0.4162, 0.9177, 0.7336], ["O", 0.8429, 0.6838, 0.6314], ["O", 0.2828, 0.3902, 0.7654], ["N", 0.5123, 0.9822, 0.963], ["Dy", 0.2773, 0.908, 0.8654], ["B", 0.5249, 0.652, 0.7124], ["O", 0.4975, 0.2236, 0.6724], ["Dy", 0.0495, 0.7393, 0.9291], ["O", 0.5563, 0.4889, 0.8563]]}, "structure_after_r2scan": {"lattice_angstrom": [[9.228, 5.328, 0.0], [-9.228, 5.328, 0.0], [0.0, 0.0, 45.977]], "sites_fractional": [["Si", 0.9996, 0.4901, 0.596], ["Si", 0.1693, 0.8311, 0.5953], ["Si", 0.9989, 0.0011, 0.5937], ["Si", 0.1652, 0.3334, 0.5951], ["Si", 0.3299, 0.6677, 0.5986], ["Si", 0.3266, 0.1698, 0.5952], ["Si", 0.4992, 0.5004, 0.5966], ["Si", 0.6695, 0.834, 0.5956], ["Si", 0.5041, 0.0072, 0.5992], ["Si", 0.6643, 0.3316, 0.5969], ["Si", 0.8338, 0.6671, 0.5954], ["Si", 0.837, 0.1693, 0.595], ["C", 0.164, 0.6637, 0.5825], ["C", 0.3347, 0.0029, 0.5841], ["C", 0.1638, 0.167, 0.5805], ["C", 0.333, 0.5028, 0.5834], ["C", 0.4999, 0.8358, 0.5851], ["C", 0.4974, 0.333, 0.5824], ["C", 0.6674, 0.6669, 0.5823], ["C", 0.8328, 0.0001, 0.5817], ["C", 0.6677, 0.1667, 0.5828], ["C", 0.8341, 0.4993, 0.5837], ["C", 0.0021, 0.8339, 0.5829], ["C", 0.0006, 0.3312, 0.5801], ["Si", 0.1659, 0.6654, 0.5415], ["Si", 0.3343, 0.0009, 0.5418], ["Si", 0.1663, 0.1672, 0.5404], ["Si", 0.333, 0.5008, 0.5419], ["Si", 0.4998, 0.8341, 0.5424], ["Si", 0.4992, 0.3331, 0.5415], ["Si", 0.6664, 0.6662, 0.5413], ["Si", 0.8332, 0.0004, 0.5408], ["Si", 0.6664, 0.1662, 0.5417], ["Si", 0.8334, 0.4994, 0.5418], ["Si", 0.0005, 0.8332, 0.5412], ["Si", 0.0002, 0.333, 0.5403], ["C", 0.1667, 0.5, 0.5277], ["C", 0.3333, 0.8333, 0.5277], ["C", 0.1667, 1.0, 0.5277], ["C", 0.3333, 0.3333, 0.5277], ["C", 0.5, 0.6667, 0.5277], ["C", 0.5, 0.1667, 0.5277], ["C", 0.6667, 0.5, 0.5277], ["C", 0.8333, 0.8333, 0.5277], ["C", 0.6667, 1.0, 0.5277], ["C", 0.8333, 0.3333, 0.5277], ["C", 0.0, 0.6667, 0.5277], ["C", 0.0, 0.1667, 0.5277], ["Si", 0.1667, 0.5, 0.4865], ["Si", 0.3333, 0.8333, 0.4865], ["Si", 0.1667, 1.0, 0.4865], ["Si", 0.3333, 0.3333, 0.4865], ["Si", 0.5, 0.6667, 0.4865], ["Si", 0.5, 0.1667, 0.4865], ["Si", 0.6667, 0.5, 0.4865], ["Si", 0.8333, 0.8333, 0.4865], ["Si", 0.6667, 1.0, 0.4865], ["Si", 0.8333, 0.3333, 0.4865], ["Si", 0.0, 0.6667, 0.4865], ["Si", 0.0, 0.1667, 0.4865], ["C", 0.1667, 0.6667, 0.4728], ["C", 0.3333, 0.0, 0.4728], ["C", 0.1667, 0.1667, 0.4728], ["C", 0.3333, 0.5, 0.4728], ["C", 0.5, 0.8333, 0.4728], ["C", 0.5, 0.3333, 0.4728], ["C", 0.6667, 0.6667, 0.4728], ["C", 0.8333, 0.0, 0.4728], ["C", 0.6667, 0.1667, 0.4728], ["C", 0.8333, 0.5, 0.4728], ["C", 0.0, 0.8333, 0.4728], ["C", 0.0, 0.3333, 0.4728], ["Si", 0.1667, 0.6667, 0.4317], ["Si", 0.3333, 0.0, 0.4317], ["Si", 0.1667, 0.1667, 0.4317], ["Si", 0.3333, 0.5, 0.4317], ["Si", 0.5, 0.8333, 0.4317], ["Si", 0.5, 0.3333, 0.4317], ["Si", 0.6667, 0.6667, 0.4317], ["Si", 0.8333, 0.0, 0.4317], ["Si", 0.6667, 0.1667, 0.4317], ["Si", 0.8333, 0.5, 0.4317], ["Si", 0.0, 0.8333, 0.4317], ["Si", 0.0, 0.3333, 0.4317], ["C", 1.0, 0.5, 0.4182], ["C", 0.1667, 0.8333, 0.4182], ["C", 0.0, 0.0, 0.4182], ["C", 0.1667, 0.3333, 0.4182], ["C", 0.3333, 0.6667, 0.4182], ["C", 0.3333, 0.1667, 0.4182], ["C", 0.5, 0.5, 0.4182], ["C", 0.6667, 0.8333, 0.4182], ["C", 0.5, 1.0, 0.4182], ["C", 0.6667, 0.3333, 0.4182], ["C", 0.8333, 0.6667, 0.4182], ["C", 0.8333, 0.1667, 0.4182], ["Si", 1.0, 0.5, 0.377], ["Si", 0.1667, 0.8333, 0.377], ["Si", 0.0, 0.0, 0.377], ["Si", 0.1667, 0.3333, 0.377], ["Si", 0.3333, 0.6667, 0.377], ["Si", 0.3333, 0.1667, 0.377], ["Si", 0.5, 0.5, 0.377], ["Si", 0.6667, 0.8333, 0.377], ["Si", 0.5, 1.0, 0.377], ["Si", 0.6667, 0.3333, 0.377], ["Si", 0.8333, 0.6667, 0.377], ["Si", 0.8333, 0.1667, 0.377], ["C", 0.1667, 0.6667, 0.3633], ["C", 0.3333, 0.0, 0.3633], ["C", 0.1667, 0.1667, 0.3633], ["C", 0.3333, 0.5, 0.3633], ["C", 0.5, 0.8333, 0.3633], ["C", 0.5, 0.3333, 0.3633], ["C", 0.6667, 0.6667, 0.3633], ["C", 0.8333, 0.0, 0.3633], ["C", 0.6667, 0.1667, 0.3633], ["C", 0.8333, 0.5, 0.3633], ["C", 0.0, 0.8333, 0.3633], ["C", 0.0, 0.3333, 0.3633], ["H", 0.1667, 0.6667, 0.34], ["H", 0.3333, 0.0, 0.34], ["H", 0.1667, 0.1667, 0.34], ["H", 0.3333, 0.5, 0.34], ["H", 0.5, 0.8333, 0.34], ["H", 0.5, 0.3333, 0.34], ["H", 0.6667, 0.6667, 0.34], ["H", 0.8333, 0.0, 0.34], ["H", 0.6667, 0.1667, 0.34], ["H", 0.8333, 0.5, 0.34], ["H", 0.0, 0.8333, 0.34], ["H", 0.0, 0.3333, 0.34], ["Si", 0.0012, 0.5036, 0.9991], ["Si", 0.1666, 0.8377, 0.9986], ["Si", 0.9976, 0.9996, 0.9999], ["Si", 0.1707, 0.3362, 0.0003], ["Si", 0.3332, 0.6645, 0.001], ["Si", 0.3343, 0.1659, 0.9983], ["Si", 0.5003, 0.5022, 0.9999], ["Si", 0.6644, 0.8357, 0.0029], ["Si", 0.5026, 0.997, 0.9993], ["Si", 0.6679, 0.3303, 0.9997], ["Si", 0.8334, 0.668, 0.9992], ["Si", 0.8348, 0.1628, 0.0014], ["C", 0.1677, 0.6697, 0.0124], ["C", 0.3356, 0.001, 0.0124], ["C", 0.1678, 0.1672, 0.0127], ["C", 0.3344, 0.5, 0.0154], ["C", 0.4968, 0.831, 0.015], ["C", 0.5011, 0.3336, 0.0124], ["C", 0.6675, 0.6679, 0.0133], ["C", 0.8334, 0.9984, 0.0152], ["C", 0.6676, 0.1653, 0.0139], ["C", 0.8333, 0.5005, 0.0129], ["C", 0.9996, 0.8333, 0.0134], ["C", 0.0024, 0.336, 0.0129], ["Si", 0.1667, 0.6674, 0.0542], ["Si", 0.3337, 0.0002, 0.054], ["Si", 0.1671, 0.1668, 0.0542], ["Si", 0.3336, 0.4998, 0.0554], ["Si", 0.4988, 0.8328, 0.0553], ["Si", 0.4999, 0.3332, 0.0541], ["Si", 0.6669, 0.6666, 0.0547], ["Si", 0.8335, 0.9996, 0.0554], ["Si", 0.6664, 0.1662, 0.0546], ["Si", 0.8334, 0.5001, 0.0543], ["Si", 0.9998, 0.8331, 0.0544], ["Si", 0.0007, 0.3342, 0.0544], ["C", 0.1667, 0.5, 0.0683], ["C", 0.3333, 0.8333, 0.0683], ["C", 0.1667, 1.0, 0.0683], ["C", 0.3333, 0.3333, 0.0683], ["C", 0.5, 0.6667, 0.0683], ["C", 0.5, 0.1667, 0.0683], ["C", 0.6667, 0.5, 0.0683], ["C", 0.8333, 0.8333, 0.0683], ["C", 0.6667, 1.0, 0.0683], ["C", 0.8333, 0.3333, 0.0683], ["C", 0.0, 0.6667, 0.0683], ["C", 0.0, 0.1667, 0.0683], ["Si", 0.1667, 0.5, 0.1095], ["Si", 0.3333, 0.8333, 0.1095], ["Si", 0.1667, 1.0, 0.1095], ["Si", 0.3333, 0.3333, 0.1095], ["Si", 0.5, 0.6667, 0.1095], ["Si", 0.5, 0.1667, 0.1095], ["Si", 0.6667, 0.5, 0.1095], ["Si", 0.8333, 0.8333, 0.1095], ["Si", 0.6667, 1.0, 0.1095], ["Si", 0.8333, 0.3333, 0.1095], ["Si", 0.0, 0.6667, 0.1095], ["Si", 0.0, 0.1667, 0.1095], ["C", 0.1667, 0.6667, 0.1232], ["C", 0.3333, 0.0, 0.1232], ["C", 0.1667, 0.1667, 0.1232], ["C", 0.3333, 0.5, 0.1232], ["C", 0.5, 0.8333, 0.1232], ["C", 0.5, 0.3333, 0.1232], ["C", 0.6667, 0.6667, 0.1232], ["C", 0.8333, 0.0, 0.1232], ["C", 0.6667, 0.1667, 0.1232], ["C", 0.8333, 0.5, 0.1232], ["C", 0.0, 0.8333, 0.1232], ["C", 0.0, 0.3333, 0.1232], ["Si", 0.1667, 0.6667, 0.1643], ["Si", 0.3333, 0.0, 0.1643], ["Si", 0.1667, 0.1667, 0.1643], ["Si", 0.3333, 0.5, 0.1643], ["Si", 0.5, 0.8333, 0.1643], ["Si", 0.5, 0.3333, 0.1643], ["Si", 0.6667, 0.6667, 0.1643], ["Si", 0.8333, 0.0, 0.1643], ["Si", 0.6667, 0.1667, 0.1643], ["Si", 0.8333, 0.5, 0.1643], ["Si", 0.0, 0.8333, 0.1643], ["Si", 0.0, 0.3333, 0.1643], ["C", 1.0, 0.5, 0.1779], ["C", 0.1667, 0.8333, 0.1779], ["C", 0.0, 0.0, 0.1779], ["C", 0.1667, 0.3333, 0.1779], ["C", 0.3333, 0.6667, 0.1779], ["C", 0.3333, 0.1667, 0.1779], ["C", 0.5, 0.5, 0.1779], ["C", 0.6667, 0.8333, 0.1779], ["C", 0.5, 1.0, 0.1779], ["C", 0.6667, 0.3333, 0.1779], ["C", 0.8333, 0.6667, 0.1779], ["C", 0.8333, 0.1667, 0.1779], ["Si", 1.0, 0.5, 0.2191], ["Si", 0.1667, 0.8333, 0.2191], ["Si", 0.0, 0.0, 0.2191], ["Si", 0.1667, 0.3333, 0.2191], ["Si", 0.3333, 0.6667, 0.2191], ["Si", 0.3333, 0.1667, 0.2191], ["Si", 0.5, 0.5, 0.2191], ["Si", 0.6667, 0.8333, 0.2191], ["Si", 0.5, 1.0, 0.2191], ["Si", 0.6667, 0.3333, 0.2191], ["Si", 0.8333, 0.6667, 0.2191], ["Si", 0.8333, 0.1667, 0.2191], ["C", 0.1667, 0.6667, 0.2328], ["C", 0.3333, 0.0, 0.2328], ["C", 0.1667, 0.1667, 0.2328], ["C", 0.3333, 0.5, 0.2328], ["C", 0.5, 0.8333, 0.2328], ["C", 0.5, 0.3333, 0.2328], ["C", 0.6667, 0.6667, 0.2328], ["C", 0.8333, 0.0, 0.2328], ["C", 0.6667, 0.1667, 0.2328], ["C", 0.8333, 0.5, 0.2328], ["C", 0.0, 0.8333, 0.2328], ["C", 0.0, 0.3333, 0.2328], ["H", 0.1667, 0.6667, 0.256], ["H", 0.3333, 0.0, 0.256], ["H", 0.1667, 0.1667, 0.256], ["H", 0.3333, 0.5, 0.256], ["H", 0.5, 0.8333, 0.256], ["H", 0.5, 0.3333, 0.256], ["H", 0.6667, 0.6667, 0.256], ["H", 0.8333, 0.0, 0.256], ["H", 0.6667, 0.1667, 0.256], ["H", 0.8333, 0.5, 0.256], ["H", 0.0, 0.8333, 0.256], ["H", 0.0, 0.3333, 0.256], ["B", 0.155, 0.1773, 0.641], ["N", 0.561, 0.5732, 0.7364], ["O", 0.4005, 0.0685, 0.8401], ["O", 0.8233, 0.6082, 0.6798], ["Dy", 0.0064, 0.6949, 0.7115], ["O", 0.1985, 0.8738, 0.9064], ["O", 0.842, 0.4901, 0.8177], ["O", 0.8416, 0.1541, 0.9666], ["O", 0.6246, 0.9732, 0.8094], ["O", 0.7139, 0.9826, 0.8716], ["Dy", 0.1402, 0.0421, 0.9313], ["B", 0.8855, 0.7095, 0.6587], ["N", 0.6031, 0.0556, 0.7439], ["N", 0.5895, 0.541, 0.901], ["B", 0.4453, 0.1117, 0.8109], ["N", 0.8293, 0.393, 0.8656], ["B", 0.5148, 0.957, 0.6639], ["N", 0.1404, 0.306, 0.633], ["B", 0.9256, 0.3269, 0.6966], ["O", 0.3962, 0.6591, 0.7224], ["O", 0.9968, 0.8469, 0.6682], ["O", 0.3646, 0.001, 0.7901], ["O", 0.9961, 0.5097, 0.963], ["B", 0.3089, 0.852, 0.7966], ["O", 0.0788, 0.5984, 0.8727], ["B", 0.3406, 0.5051, 0.9618], ["N", 0.7875, 0.2319, 0.7049], ["O", 0.1723, 0.7845, 0.8089], ["O", 0.2008, 0.1971, 0.8151], ["O", 0.3366, 0.1634, 0.9621], ["B", 0.5552, 0.1915, 0.6481], ["O", 0.9535, 0.41, 0.7648], ["B", 0.0464, 0.2588, 0.892], ["O", 0.0493, 0.8369, 0.7564], ["Dy", 0.6149, 0.4824, 0.8117], ["B", 0.1789, 0.2274, 0.7476], ["O", 0.0034, 0.3244, 0.6728], ["O", 0.0203, 0.4563, 0.7127], ["N", 0.601, 0.7382, 0.7965], ["B", 0.6837, 0.5656, 0.7392], ["N", 0.1194, 0.1145, 0.6724], ["N", 0.6462, 0.3196, 0.6332], ["N", 0.803, 0.56, 0.7438], ["B", 0.8135, 0.4908, 0.8463], ["O", 0.4511, 0.5317, 0.6871], ["O", 0.5001, 0.5019, 0.6314], ["B", 0.6899, 0.1362, 0.7222], ["O", 0.3642, 0.1738, 0.9053], ["O", 0.2114, 0.94, 0.7181], ["N", 0.5047, 0.0368, 0.6382], ["B", 0.9806, 0.9754, 0.6617], ["O", 0.1032, 0.9505, 0.8497], ["B", 0.2635, 0.3096, 0.7967], ["O", 0.3328, 0.6316, 0.9652], ["O", 0.9155, 0.8347, 0.9096], ["B", 0.5986, 0.5013, 0.8734], ["O", 0.8278, 0.6686, 0.9631], ["Dy", 0.7364, 0.225, 0.7791], ["Dy", 0.698, 0.7275, 0.9322], ["B", 0.7778, 0.0334, 0.8153], ["O", 0.7405, 0.5638, 0.855], ["O", 0.6515, 0.2306, 0.9008], ["Dy", 0.4257, 0.0066, 0.9217], ["O", 0.007, 0.4508, 0.6306], ["Dy", 0.5212, 0.3576, 0.9344], ["Dy", 0.908, 0.94, 0.87], ["B", 0.5955, 0.9248, 0.8906], ["N", 0.3911, 0.7828, 0.7886], ["O", 0.2839, 0.168, 0.6311], ["N", 0.5733, 0.2449, 0.806], ["N", 0.0049, 0.3565, 0.8953], ["B", 0.9919, 0.3095, 0.6411], ["O", 0.3955, 0.428, 0.8015], ["B", 0.7542, 0.8013, 0.8032], ["Dy", 0.8542, 0.3107, 0.9399], ["Dy", 0.2414, 0.5182, 0.6732], ["O", 0.6694, 0.3219, 0.9638], ["O", 0.0194, 0.0238, 0.63], ["O", 0.1817, 0.8222, 0.6319], ["Dy", 0.5926, 0.4465, 0.6656], ["O", 0.6981, 0.8423, 0.6304], ["Dy", 0.9661, 0.6287, 0.782], ["B", 0.7246, 0.9126, 0.6562], ["O", 0.6184, 0.9234, 0.6699], ["B", 0.5863, 0.9088, 0.9501], ["O", 0.4731, 0.9294, 0.8785], ["O", 0.1639, 0.6937, 0.6754], ["B", 0.2154, 0.7244, 0.647], ["N", 0.0826, 0.1559, 0.8893], ["O", 0.6508, 0.8438, 0.9671], ["O", 0.8317, 0.178, 0.8196], ["B", 0.0351, 0.4893, 0.7423], ["O", 0.2083, 0.3716, 0.9644], ["N", 0.16, 0.0919, 0.7555], ["Dy", 0.0686, 0.9669, 0.8004], ["O", 0.4211, 0.9304, 0.6864], ["O", 0.8482, 0.954, 0.6715], ["B", 0.7561, 0.3715, 0.8939], ["B", 0.9854, 0.4557, 0.8766], ["O", 0.8127, 0.475, 0.9143], ["O", 0.8627, 0.1854, 0.6304], ["B", 0.5387, 0.8307, 0.7985], ["Dy", 0.6444, 0.1399, 0.8522], ["O", 0.8249, 0.7223, 0.8002], ["Dy", 0.3965, 0.5837, 0.7697], ["N", 0.8458, 0.9483, 0.8148], ["N", 0.4793, 0.5099, 0.9621], ["N", 0.601, 0.8892, 0.9196], ["Dy", 0.2756, 0.0048, 0.6688], ["O", 0.9943, 0.0016, 0.9649], ["O", 0.159, 0.8452, 0.9629], ["N", 0.1722, 0.2793, 0.7191], ["O", 0.13, 0.637, 0.7465], ["N", 0.3055, 0.6739, 0.6357], ["B", 0.1387, 0.1952, 0.6966], ["B", 0.1447, 0.9665, 0.7424], ["Dy", 0.2906, 0.1924, 0.862], ["Dy", 0.3901, 0.8696, 0.7321], ["O", 0.8363, 0.6745, 0.6313], ["O", 0.2043, 0.3283, 0.7706], ["N", 0.515, 0.9783, 0.9625], ["Dy", 0.219, 0.8296, 0.8615], ["B", 0.4767, 0.5911, 0.714], ["O", 0.4882, 0.2054, 0.6735], ["Dy", 0.0034, 0.6888, 0.932], ["O", 0.4948, 0.4019, 0.8543]]}, "definitions": "The barrier for holes is the channel's valence edge less the insulator's, and that for electrons is the insulator's conduction edge less the channel's. By our own rule, the glass's valence edge passes over one filled level for every 20 anions, which in oxides usually puts it 0.2 to 0.7 eV under the highest, and with nitrogen can put it further. Its conduction edge passes over up to as many empty levels that are spread over fewer than ten atoms.", "run_times": ["r²SCAN and HSE06 on the channel's crystal in our DFT code (8 atoms): 8 s on 16 vCPUs (Intel Xeon).", "melt, quench and vibrations of the glass with PET-MAD, 6 runs (120 atoms): 1,393 to 1,706 s each on 4 vCPUs (Intel Xeon).", "r²SCAN relaxation of the glass in our DFT code, 6 runs (120 atoms): 277 to 941 s each on 16 vCPUs (Intel Xeon).", "levels of the glass in our DFT code, once with HSE06 and twice with dielectric-dependent PBE0, 6 runs (120 atoms): 308 to 363 s each on 16 vCPUs (Intel Xeon).", "melt and quench of the insulator on the channel with PET-MAD, 10 runs (294 atoms): 1,207 to 2,501 s each on 16 vCPUs (AMD EPYC).", "r²SCAN relaxation of the stack in our DFT code, 10 runs (390 atoms): 227 to 602 s each on 16 vCPUs (Intel Xeon)."]}